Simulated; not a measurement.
{"formula": "Pt2Ag13", "space_group": "P-1", "property": "orbital make-up of the electronic states", "method": {"name": "r²SCAN, with Löwdin's projections of the states", "program": "our DFT code", "known_error": "In our tests on 61 crystals, our DFT code and VASP agreed within 0.05 eV on a centre and 1 point on a share nine times in ten, but another choice of orbitals often changes a share by 10 to 60% of itself, and typically moves a centre by 0.1 eV, or by 0.3 for an early metal's d and 0.7 for a metal's p."}, "notes": ["Our DFT code projects the states on free atoms' orbitals, made orthogonal by Löwdin's method, and our own script averages over energy, so counts and shares are approximate.", "A shell's centre is the mean energy of the middle 80% of its filled states, over all its element's atoms, and its marks are the means around their 10% and 90% points. Its count includes its share of the bonds, so a formally empty shell has one too.", "Energies are from the Fermi level, and states are counted down to −12 eV. A shell may have gaps between its marks, so its centre is a mean and needn't be a level. Weight in a distant band can pull a mark far out, and the centre too.", "Densities of states are of both spins, and are converged to about 5%, except beside narrow peaks and in dips. Those at the Fermi level are averaged over about 0.1 eV, so beside a steep edge they take in its tail.", "These states are calculated without spin–orbit coupling, which would split Pt 5d."], "caution": "Some of these results are doubtful; see the notes after them.", "structure": {"cell": {"a": 4.988, "b": 7.044, "c": 7.626, "alpha": 72.39, "beta": 84.02, "gamma": 90.47}, "sites": [["Pt", "2i", 0.0653, 0.1294, 0.5999], ["Ag", "1a", 0, 0, 0], ["Ag", "2i", 0.1325, 0.2636, 0.2045], ["Ag", "2i", 0.199, 0.3952, 0.8], ["Ag", "2i", 0.2627, 0.5308, 0.4017], ["Ag", "2i", 0.333, 0.6637, 0.999], ["Ag", "2i", 0.3984, 0.8001, 0.5975], ["Ag", "2i", 0.4672, 0.9316, 0.2016]], "relaxed_in": "r²SCAN", "starting_structure": "a calculated one from the Alexandria database"}, "values": {"filled_shells": {"Pt 5d": {"electrons_per_atom": 9.3, "centre_eV": -2.37, "lower_mark_eV": -5.2, "upper_mark_eV": -1.1}, "Ag 4d": {"electrons_per_atom": 9.9, "centre_eV": -4.7, "lower_mark_eV": -6.1, "upper_mark_eV": -3.2}}, "states_at_the_fermi_level_per_eV_per_atom": 0.25, "mean_states_per_eV_per_atom_in_ranges_from_the_fermi_level": {"−1.5 to 0 eV": 0.43, "−0.3 to 0 eV": 0.26, "0 to 0.3 eV": 0.27, "0 to 1.5 eV": 0.26}, "shares_at_the_fermi_level_percent": {"Pt 5d": 18, "Ag 4d": 13, "the rest": 69}, "states_at_the_fermi_level_per_eV_per_atom_of_its_element": {"Pt 5d": 0.33, "Ag 4d": 0.038}}, "ground_state": {"method": "r²SCAN", "program": "our DFT code", "energy_above_hull_meV_per_atom": 10, "magnetic_order": "none"}, "notes_on_the_results": {"notes": ["Within 1.5 eV of the Fermi level the density of states, per eV and atom and averaged over about 0.1 eV, is highest (0.89) at −1.40 eV. Within 1.5 eV of the Fermi level it is lowest (0.24) at +1.20 eV.", "The rest of the states lies in shells that aren't named, such as most elements' outer s, or in no orbital, as between the atoms. At the Fermi level it is so large that the named shells are a poor description. Most metals' empty p shells aren't projected on, so their neighbours' counts and shares take in part of that weight."]}, "run_times": {"this_property": ["Our DFT code, r²SCAN single point with density of states (15 atoms, 210 k-points, 1,170-point k-mesh for the density of states): 2.9 min on 16 vCPUs (Intel Xeon)."]}}